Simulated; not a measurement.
{"formula": "TiFePd2", "space_group": "P4/mmm", "property": "relaxed structure and formation energy", "method": {"name": "r²SCAN", "program": "dft", "known_error": "On magnetic metals in our tests, it missed measured formation enthalpies by 0.08 eV per atom and volumes by 2% on average. Its competing phases and elements may have used any of our builds. Put on one zero, their energies agreed within 0.13 meV per atom in nine of ten, but about one magnetic run in fifty ended in another state."}, "notes": ["A learned potential took the relaxation's first steps, and DFT finished it. No distortion of lower symmetry was looked for, except any that an order of spins or orbitals brings, so the crystal may be unstable against one.", "The hull is built from a list of measured and predicted phases of these elements, in the same method. Most of those were relaxed by a learned potential and then loosely by DFT, which in a few left the potential's cell as it was.", "In our tests the cohesive energies of 22 transition metals missed by 0.4 eV per atom on average, and a compound carries its elements' errors in proportion.", "The states at the Fermi level are averaged over about 0.1 eV.", "The formation energy is relative to ω-Ti (lower in r²SCAN than its usual form), ferromagnetic bcc Fe and fcc Pd (ferromagnetic in r²SCAN, unlike the real metal; the moments lower that metal by about 10 meV per Pd atom).", "Our list of phases has no other structure of this formula, so none was compared.", "r²SCAN puts the magnetic metals Cr, Fe and Co too low in energy beside many of their compounds, so one that has been made can seem unstable, most of all where that element is among its competing phases. In our tests, the formation energies of CoSb, Co₂P, Zr₂Co, HfCo₂, FeGe, FeSi and Cr₃Si lay about 0.1 to 0.2 eV per atom above measured ones, but those of Pt's alloys with Cr or Fe (CrPt₃, FePt, FePt₃ and Fe₃Pt) lay about as far below.", "r²SCAN can give a metal moments that are too large, or that the real one lacks, and can choose the wrong order."], "values": {"formation_energy_eV_per_atom": -0.433, "energy_above_hull_meV_per_atom": 61, "cohesive_energy_eV_per_atom": 4.82, "band_gap_eV": 0.0, "states_at_fermi_level_per_eV_per_atom": 0.49, "unenhanced_sommerfeld_coefficient_mJ_per_K2_per_mol_of_atoms": 1.16, "density_g_per_cm3": 9.22, "volume_Å3_per_atom": 14.26, "magnetic_order": "ferrimagnetic", "kind_of_order_is_decided_in_this_method": true, "net_moment_μB_per_formula_unit": 1.82, "dimensions_of_bonding": 3, "is_polar": false, "nearest_neighbours_Å": {"Fe–Pd": 2.72, "Ti–Pd": 2.72}, "neighbours": {"Ti": "8 Pd at 2.72 Å and 4 Fe at 2.73 Å [cuboctahedron]", "Fe": "8 Pd at 2.72 Å and 4 Ti at 2.73 Å [cuboctahedron]", "Pd": "4 Ti at 2.72 Å, 4 Fe at 2.72 Å and 4 Pd at 2.73 Å [cuboctahedron]"}, "shortest_distances_of_other_pairs_Å": {"Ti–Ti": 3.83, "Fe–Fe": 3.83}, "lowest_mixture_of_other_formulas": [{"formula": "TiPd3", "space_group": "P6_3/mmc", "share_of_atoms": 0.667, "formation_energy_eV_per_atom": -0.658, "structure_is_from": "the Materials Project"}, {"formula": "TiFe2", "space_group": "Fd-3m", "share_of_atoms": 0.25, "formation_energy_eV_per_atom": -0.218, "structure_is_by_analogy": true}, {"formula": "Fe", "share_of_atoms": 0.083}], "energy_above_that_mixture_meV_per_atom": 61}, "structure": {"cell": {"a": 3.858, "c": 3.832}, "sites": [["Ti", "1a", 0, 0, 0], ["Fe", "1c", 0.5, 0.5, 0], ["Pd", "2e", 0, 0.5, 0.5]], "relaxed_in": "r²SCAN", "before_relaxation": {"source": "a calculated one from the Alexandria database", "space_group": "P4/mmm", "cell": {"a": 3.86, "c": 3.862}, "sites": [["Ti", "1a", 0, 0, 0], ["Fe", "1c", 0.5, 0.5, 0], ["Pd", "2e", 0, 0.5, 0.5]]}}, "notes_on_the_results": {"notes": ["The TiFe₂ in the mixture lies 7 meV per atom below a measured form, which is in space group P6_3/mmc (COD 1539904)."]}, "run_times": {"relaxation_and_ground_state": ["The learned potential PET-OMat, first guess at the structure, which DFT may not use (4 atoms): 9 s on 4 vCPUs (AMD EPYC).", "r²SCAN single point, 2 runs (4 atoms, spin-polarised): 9 s (686 k-points, light settings) and 14 s (150 k-points) on 4 vCPUs.", "r²SCAN relaxation (4 atoms, 640 k-points, spin-polarised, 5 steps): 10 s on 4 vCPUs (AMD EPYC).", "r²SCAN relaxation, 4 runs (spin-polarised): from 8 s (8 atoms, 320 k-points, 5 steps) to 16 s (8 atoms, 810 k-points, 4 steps) on 16 vCPUs, summing to 50 s.", "r²SCAN single point, 12 runs: from 5 s (4 atoms, 686 k-points, spin-polarised, light settings) to 53 s (16 atoms, 196 k-points, spin-polarised, light settings) on 4 vCPUs, summing to 4.3 min.", "r²SCAN single point with band energies (4 atoms, 3,456 k-points, bands at 333 k-points, spin-polarised): 18 s on 16 vCPUs (Intel Xeon).", "Together these used 38 vCPU-minutes."]}}